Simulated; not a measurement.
{"formula": "Be2C", "space_group": "Fm-3m", "property": "the elastic constants, and the bulk, shear and Young's moduli", "method": {"name": "small strains, starting from the crystal as relaxed in BLYP", "program": "our DFT code", "run_in": "BLYP", "as_run": ["Our DFT code strained the relaxed crystal, in BLYP."], "in_general": "The cell is strained slightly along each independent direction, its atoms are relaxed, and the elastic constants are read from the stresses, in the ground state's own method and magnetic order. The moduli are Hill's means for a dense polycrystal at 0 K. They say how a perfect crystal gives at first, and nothing of when it yields or breaks. Our DFT code, VASP or ABINIT gives the forces and stresses, and our own scripts fit the constants to them. Outside our DFT code they also relax the atoms, and they correct VASP's stress for its cutoff."}, "notes": ["Our DFT code strained the relaxed crystal, in BLYP."], "structure": {"cell": {"a": 4.345}, "sites": [["Be", "8c", 0.25, 0.25, 0.25], ["C", "4a", 0, 0, 0]], "relaxed_in": "BLYP", "starting_structure": "a measured one from the Crystallography Open Database"}, "values": {"bulk_modulus_in_GPa": 196, "shear_modulus_in_GPa": 219, "Young's_modulus_in_GPa": 480}, "notes_on_the_results": {"notes": ["Elastic constants in GPa (atoms relaxed under strains of about 1%): C₁₁ = 568, C₁₂ = 10.2, C₄₄ = 187.", "A polycrystal, by Hill's mean: bulk modulus 196 GPa, shear modulus 219 GPa, Young's modulus 480 GPa, Poisson's ratio 0.09."]}, "run_times": {"this_calculation": ["Our DFT code, BLYP relaxation in a fixed cell for the elastic constants, 2 runs (3 atoms, 10×10×10 k-mesh, 3 steps): 2 to 3 s each on 4 vCPUs."]}}